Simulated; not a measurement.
{"property": "segregation of a dopant, solute or vacancy to a planar fault", "host": "Ag", "host_structure": "fcc", "fault": "coherent twin boundary on (1 1 1)", "guest": "Ir on a site of Ag", "series": ["Guests on sites of Ag at the coherent twin boundary on (1 1 1) in fcc Ag"], "definition": "A segregation energy is that of the cell with the guest at a site, less that with it at the reference, 7.1 Å from the fault's middle. A negative one means that the fault binds the guest.", "method": "r²SCAN in VASP 6.6.1, with plane waves and PAW, in a fixed periodic cell of 168 sites, in which the faults lie 17 Å apart and the guest 10.1 Å from its images. The learned potential PET-MAD, which knows no charge, relaxed 12 starts, with the guest or its neighbours pushed off each site. r²SCAN relaxed every atom, from each ideal site, with no shake to break a start's symmetry. It took the PAW files Ag and Ir_sv_GW, and our own optimiser moved the atoms. Any Bader charges are critic2's, on VASP's grid, and any moments are within the PAW spheres. The plane waves had a cutoff of 400 eV, with Gaussian smearing of 0.2 eV, and energies are taken to zero width. It was relaxed on 4×4×1 k-points, and its energy is on 6×6×2. Each final structure was run with and without spin, on the coarser mesh, and the lower state kept. PBEsol and RPBE repeated the main sites as single points on r²SCAN's structures, at 400 and 400 eV. The structures were scaled by 0.987 for PBEsol and 1.026 for RPBE, which brings the pure host to that functional's own volume. There is no spin–orbit coupling, and no vibration or temperature. Neighbours are listed out to 3.54 Å, or to 1.22 times the nearest one's distance if that is more. The clean fault's and the perfect crystal's values are from smaller cells, with their own meshes and cutoffs.", "known_errors": "No segregation energy has been checked directly. The changes that they imply in an intrinsic fault's energy missed their check against four measured alloys of Cu and Ag, with 5 to 10% of solute: all fell, as measured, but the median error was 75% (8 mJ/m²), and the three of Cu fell too far. Wider or longer cells, or denser k-meshes, moved the energies of ten substitutional solutes in nonmagnetic elemental metals by 0.005 eV (5%) on average, and at most by 0.02. Larger cells weren't tried in compounds. A search with three times the starts and no symmetry changed one of 13 cases drawn at random, none of them an interstitial, by over 0.01 eV. That was Ni in TiN, by 0.06, which can leave its site in several directions. A metal's expansion is an estimate, corrected by the finer mesh's stress and a guessed stiffness, and can differ by 0.05 Å from its relaxed structure's. Any checks and tests that are quoted were made in another program, our DFT code, on like cells. On six nonmagnetic solutes in metals, the two programs' segregation energies differed on average by 0.005 eV (6%) in r²SCAN, and 0.006 (9%) in PBEsol and RPBE.", "segregation_energy_on_the_site_nearest_the_fault's_middle_eV": {"r2SCAN": 0.029, "PBEsol": 0.042, "RPBE": 0.024}, "agreement": "The methods agree on the sign. They span 0.018, or 57% of their mean size.", "lowest_site_near_the_fault": {"height_ang": -2.38, "segregation_energy_eV": {"r2SCAN": 0.019, "PBEsol": 0.024, "RPBE": 0.017}}, "sites": [{"height_ang": 0.0, "segregation_energy_eV": {"r2SCAN": 0.029, "PBEsol": 0.042, "RPBE": 0.024}, "r2SCAN": {"without_the_guest": {"stacking": "hexagonal", "neighbours_ang": "6 Ag at 2.904, 6 Ag at 2.909"}, "neighbours_ang": "12 Ag at 2.869", "move_off_the_site_ang": 0.0, "bader_charge_e": -0.5, "segregation_on_the_coarser_mesh_eV": 0.014}}, {"height_ang": -2.38, "segregation_energy_eV": {"r2SCAN": 0.019, "PBEsol": 0.024, "RPBE": 0.017}, "r2SCAN": {"without_the_guest": {"stacking": "cubic", "neighbours_ang": "9 Ag at 2.904, 3 Ag at 2.909"}, "neighbours_ang": "9 Ag at 2.866, 3 Ag at 2.872", "move_off_the_site_ang": 0.01, "bader_charge_e": -0.5, "segregation_on_the_coarser_mesh_eV": 0.016}}, {"height_ang": -4.75, "segregation_energy_eV": {"r2SCAN": 0.0}, "r2SCAN": {"without_the_guest": {"stacking": "cubic", "neighbours_ang": "12 Ag at 2.905"}, "neighbours_ang": "12 Ag at 2.866", "move_off_the_site_ang": 0.0, "bader_charge_e": -0.5, "segregation_on_the_coarser_mesh_eV": 0.001}}, {"height_ang": -7.12, "role": "the reference", "stands_at_eV": 0.0, "r2SCAN": {"without_the_guest": {"stacking": "cubic", "neighbours_ang": "12 Ag at 2.905"}, "neighbours_ang": "6 Ag at 2.863, 6 Ag at 2.868", "move_off_the_site_ang": 0.0, "bader_charge_e": -0.5}}], "clean_fault_r2SCAN": {"energy_mJ_per_m2": 9.3, "expansion_along_the_normal_ang": 0.01, "volume_for_each_site_ang3": 17.33}, "perfect_crystal_r2SCAN": {"space_group": "Fm-3m (225)", "unstrained_cell_to_which_the_indices_refer": {"a_ang": 4.106, "b_ang": 4.106, "c_ang": 4.106, "alpha": 90.0, "beta": 90.0, "gamma": 90.0}, "bulk_modulus_at_fixed_shape_and_sites_GPa": 103}, "structures_r2SCAN": {"about": "The atoms are those nearest the guest, in Å from it, with z along the fault's normal.", "cell_ang": [[8.711, -5.029, 0.0], [0.0, 10.058, 0.0], [0.0, 0.0, 33.229]], "at_a_height_of_0.0_ang": ["Ir 0.000 0.000 0.000", "Ag 1.434 0.828 -2.344", "Ag 1.434 0.828 2.344", "Ag 1.433 2.486 0.000", "Ag 2.869 -0.002 0.000", "Ag 0.000 -1.656 -2.344", "Ag -1.436 -2.484 0.000", "Ag 0.000 -1.656 2.344", "Ag 1.436 -2.484 0.000", "Ag -1.434 0.828 -2.344", "Ag -2.869 -0.002 0.000", "Ag -1.434 0.828 2.344", "Ag -1.433 2.486 0.000", "Ag -2.914 -1.682 -2.376", "Ag -2.914 -1.682 2.376", "Ag 2.914 -1.682 -2.376", "Ag 2.914 -1.682 2.376", "Ag 0.000 3.365 -2.376", "Ag 0.000 3.365 2.376", "Ag 2.897 3.350 -2.367", "Ag 2.897 3.350 2.367", "Ag 4.350 0.834 -2.367", "Ag 4.350 0.834 2.367", "Ag -1.452 -0.838 -4.734", "Ag -1.452 -0.838 4.734", "Ag -1.453 -4.184 -2.367", "Ag -1.453 -4.184 2.367", "Ag 1.452 -0.838 -4.734", "Ag 1.452 -0.838 4.734", "Ag 1.453 -4.184 -2.367"], "at_the_reference": ["Ir 0.000 0.000 0.000", "Ag 1.433 0.827 -2.337", "Ag -1.433 -0.827 2.336", "Ag 1.433 -0.827 2.336", "Ag 0.000 -1.655 -2.337", "Ag 0.000 1.655 2.336", "Ag -1.433 0.827 -2.337", "Ag 1.434 2.483 0.000", "Ag 2.868 0.000 0.000", "Ag -1.434 -2.483 0.000", "Ag 1.434 -2.483 0.000", "Ag -2.868 0.000 0.000", "Ag -1.434 2.483 0.000", "Ag 2.916 1.683 2.372", "Ag -2.915 -1.683 -2.373", "Ag 0.000 -3.367 2.372", "Ag 2.915 -1.683 -2.373", "Ag -2.915 1.683 2.372", "Ag 0.000 3.366 -2.373", "Ag 1.452 0.838 4.728", "Ag 0.000 -1.676 4.728", "Ag -1.452 0.838 4.728", "Ag -1.452 -0.838 -4.729", "Ag 1.452 -0.838 -4.729", "Ag 0.000 1.676 -4.729", "Ag -4.350 -0.833 2.362", "Ag -2.896 -3.351 2.362", "Ag 2.896 -3.351 2.362", "Ag 4.350 -0.833 2.362", "Ag -1.454 4.183 2.362"]}, "run_times": ["r²SCAN relaxation of the perfect crystal, in VASP (1 atoms): 360 s on 16 vCPUs (AMD EPYC).", "r²SCAN relaxation of a fault, with single points of it and of the perfect crystal, in VASP (14 atoms): 1,988 s on 32 vCPUs (AMD EPYC).", "a search of a guest's sites and forms on the learned potential PET-MAD (168 atoms): 76 s on 16 vCPUs (AMD EPYC).", "r²SCAN runs of the wide cell without a guest, in VASP, 2 runs (168 atoms): 5,634 to 20,328 s each on 32 vCPUs (AMD EPYC, Intel Xeon).", "r²SCAN relaxation and single point of a guest at one site, in VASP, 4 runs (168 atoms): 23,395 to 32,924 s each on 32 vCPUs (AMD EPYC, Intel Xeon).", "PBEsol search for the perfect crystal's volume, in VASP (1 atoms): 79 s on 16 vCPUs (AMD EPYC).", "PBEsol single points on r²SCAN's structures, in VASP, 3 runs (168 atoms): 11,266 to 14,035 s each on 32 vCPUs (AMD EPYC, Intel Xeon).", "RPBE search for the perfect crystal's volume, in VASP (1 atoms): 108 s on 16 vCPUs (AMD EPYC).", "RPBE single points on r²SCAN's structures, in VASP, 3 runs (168 atoms): 13,448 to 21,782 s each on 32 vCPUs (AMD EPYC)."]}